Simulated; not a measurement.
{"kind": "a ferroelectric domain wall's energy and its barrier to moving", "material": "AlN", "phase": "wurtzite (P6₃mc), whose non-polar parent has flat hexagonal layers. That phase is assumed, and needn't be the stable one, nor switch in practice", "condition": "a bulk crystal strained across its polar axis, by −1% in both directions, with c relaxed, as in a film", "wall": "180° wall on (11-20), the armchair inversion boundary", "method": "Plane-wave PAW DFT at 0 K, with no applied field and no zero-point energy, in our DFT code, whose builds are named with the runs below. The main method is r²SCAN+rVV10, on whose forces the structures were relaxed. The periodic cell has 60 sites and two walls, and is 23 Å long. Its first two vectors are the single domain's, and its third was free, under that domain's own stress, so that the energies are enthalpies. The two domains were joined at a plane and relaxed, from 3 starts. The learned potential PET-MAD then relaxed 15 shaken or shifted copies of one wall, and found no other low form that passed our tests. The step is a climbing elastic band of 7 images, on which one wall moves by 1.54 Å to its next like place, everywhere at once. PET-MAD relaxed 4 starting paths, and DFT 1 of them, with steps that the potential proposed. All that was done again in r²SCAN and PBEsol, each from its own relaxed crystal. The values in LDA and HSE06 are single points on the main method's structures, stretched to each one's own lattice, which tend to agree better than separate relaxations would. Our DFT code's energies are on a 4×4×1 k-mesh through Γ, where the relaxations had it shifted, at a cutoff of 540 eV (510 in HSE06). Its search for lower electronic states was on for each of those points, which were closed shells, without spin. A real wall moves far more easily, by small nuclei and with the help of heat.", "numerical_checks": "In a few early wurtzites and PbTiO₃, VASP's wall energies and barriers on the same structures lay within 3% of these. In 19 walls a search three times as wide changed no energy by over 0.1%, and lowered no barrier by over 3.4 mJ/m² (7%). In short cells of 17 wurtzites and PbTiO₃ the RPA's wall energies lay 3 to 14% over r²SCAN's, and its barriers within 9%. In AgI, CuI and CuBr its energies were 25 to 290% higher, and its barriers up to 41%. In nine fluorites its energies lay within 3%, but for the Pbca wall's, which were about 10 mJ/m² (35 to 71%) lower, and its barriers were up to 54% higher. In longer cells GaN's values moved by under 1%, and the energy and barrier of PbTiO₃'s 90° wall by 1.5 and 11%.", "series": ["The 180° wall on (11-20), the armchair inversion boundary, in bulk AlN that is strained across its polar axis, changing the biaxial strain"], "lab_check": "No measured barrier or binding energy was found, nor any directly measured wall energy, so those are unchecked. The main method met five of six marks on walls' structure and gap, which were set beforehand. At GaN's (10-10) wall one domain's Ga layers lie 7.5 pm along c from the other's N layers, against a measured 8 ± 1 (7% less), and the wall expands by 4.7 pm, against 0 ± 4, which is the miss (1.7% of the planes' spacing; Labat et al., doi:10.1021/acsnano.5b03857). That plane is lower than (11-20), as is seen. The gap there is unchanged within 0.4%, where luminescence suggests a fall of 0.55% (arXiv:1607.04036). That met its mark only barely, so small changes of a gap shouldn't be trusted. In GaN with 31% Sc, the steps between facing columns are 2% larger for the metals, and 15% smaller for N, than those imaged in a film that its authors modelled at that share (arXiv:2312.08645).", "wall_energy_mJ_per_m2": {"r²SCAN+rVV10": 314.5, "r²SCAN": 299.0, "PBEsol": 310.6, "LDA": 327.0, "HSE06": 304.5}, "barrier_to_one_step_mJ_per_m2": {"r²SCAN+rVV10": 338.4, "r²SCAN": 337.9, "PBEsol": 310.3, "LDA": 327.6, "HSE06": 334.2}, "agreement": "The methods agree on the sign of the wall's energy, and span 9% of the largest value. The methods agree on the sign of the barrier, and span 8% of the largest value.", "frame": "The wall lies in the xy plane, with the domain A above it and B below, and a step moves it upwards, so that B grows. From the non-polar parent, A's cations are shifted against its anions towards +x, and B's towards −x, and at a 90° wall both towards +z as well. A row is a line of atoms along x.", "in_r²SCAN+rVV10": {"single_domain": {"lattice_Å": {"a": 3.073, "c": 5.0}, "tensile_stress_GPa": {"a": -5.1, "c": 0.0}, "change_of_polarisation_as_the_wall_passes_by_Berry_phases_µC_per_cm2": 279.4}, "expansion_across_the_wall_pm": 4, "offset_of_A's_cation_lattice_from_B's_along_x_and_y_pm": [71, 0], "rows_across_the_wall": {"columns": "element, height above the wall (Å), shift along x (Å) from the middle of its three anions in the basal plane and the two along c", "rows": ["Al -5.4 -0.605", "Al -5.4 -0.605", "Al -3.8 -0.606", "Al -3.8 -0.606", "Al -2.3 -0.610", "Al -2.3 -0.610", "Al -0.8 -0.494", "Al -0.8 -0.495", "Al 0.8 0.495", "Al 0.8 0.495", "Al 2.3 0.610", "Al 2.3 0.610", "Al 3.8 0.606", "Al 3.8 0.606", "Al 5.4 0.605", "Al 5.4 0.605"]}, "bonds_and_charges": {"about": "An ion's neighbours are the counter-ions within 1.27 times the mean of its three shortest bonds.", "in_a_domain": {"Al": {"ions_by_number_of_neighbours": {"4": 2}, "shortest_mean_longest_bond_Å": [1.874, 1.879, 1.895], "least_and_most_Bader_charge": [2.5, 2.5]}, "N": {"least_and_most_Bader_charge": [-2.5, -2.5]}}, "within_2.9_Å_of_the_wall": {"Al": {"ions_by_number_of_neighbours": {"4": 8}, "shortest_mean_longest_bond_Å": [1.841, 1.872, 1.91], "least_and_most_Bader_charge": [2.5, 2.51]}, "N": {"least_and_most_Bader_charge": [-2.51, -2.5]}}, "the_same_at_the_top_of_the_step": {"Al": {"ions_by_number_of_neighbours": {"3": 1, "4": 7}, "shortest_mean_longest_bond_Å": [1.826, 1.867, 1.959], "least_and_most_Bader_charge": [2.49, 2.51]}, "N": {"least_and_most_Bader_charge": [-2.52, -2.48]}}}, "step": {"wall's_area_in_the_cell_Å2": 26.6, "images'_energies_meV": [0, 212, 491, 562, 442, 562, 489, 209, 0], "share_of_the_step's_dipole_by_formal_charges": [0.0, 0.11, 0.23, 0.32, 0.5, 0.68, 0.77, 0.89, 1.0], "furthest_move": "Al, by 0.69 Å", "order": "The cell's 2 moving rows go one after another.", "field_that_would_tilt_every_image_below_the_start_to_first_order_MV_per_cm": 30.0}}, "in_r²SCAN": {"lattice_Å": {"a": 3.076, "c": 5.006}, "tensile_stress_GPa": {"a": -5.1, "c": 0.0}, "change_of_polarisation_as_the_wall_passes_by_Berry_phases_µC_per_cm2": 278.8}, "in_PBEsol": {"lattice_Å": {"a": 3.082, "c": 5.012}, "tensile_stress_GPa": {"a": -4.7, "c": 0.0}, "change_of_polarisation_as_the_wall_passes_by_Berry_phases_µC_per_cm2": 277.3}, "band_edges": {"about": "On the k-mesh, with the potentials lined up in the middles of the domains.", "r²SCAN+rVV10": {"gap_of_a_single_domain_eV": 5.11, "gap_of_the_cell_with_walls_eV": 4.969, "shifts_of_its_valence_and_conduction_edges_eV": [0.12, -0.02]}, "HSE06": {"gap_of_a_single_domain_eV": 5.846, "gap_of_the_cell_with_walls_eV": 5.712, "shifts_of_its_valence_and_conduction_edges_eV": [0.12, -0.02]}}, "structure_in_r²SCAN+rVV10": {"about": "The atoms within 5.5 Å of the plane where the domains were joined, in Å.", "cell": [[5.0, 0.0, 0.0], [0.0, 5.322, 0.0], [0.0, 2.66, 23.116]], "atoms": ["Al -0.280 4.347 -5.392", "Al 2.220 0.800 -5.392", "N 0.325 0.799 -5.392", "N 2.825 4.348 -5.392", "Al -0.280 1.687 -3.857", "Al 2.220 3.460 -3.857", "N 0.325 3.461 -3.855", "N 2.825 1.686 -3.855", "Al -0.283 4.350 -2.316", "Al 2.217 0.797 -2.316", "N 0.330 0.795 -2.321", "N 2.830 4.352 -2.321", "Al -0.271 1.707 -0.811", "Al 2.229 3.440 -0.812", "N 0.320 3.451 -0.807", "N 2.820 1.695 -0.806", "Al 0.421 4.368 0.818", "Al 2.921 0.778 0.818", "N -0.170 0.790 0.813", "N 2.330 4.356 0.813", "Al 0.434 1.689 2.322", "Al 2.933 3.458 2.322", "N -0.180 3.456 2.327", "N 2.320 1.690 2.327", "Al 0.430 4.347 3.863", "Al 2.930 0.799 3.863", "N -0.175 0.800 3.861", "N 2.325 4.346 3.861", "Al 0.430 1.686 5.397", "Al 2.930 3.460 5.397", "N -0.175 3.460 5.398", "N 2.324 1.686 5.398"]}, "run_times": ["r²SCAN+rVV10 relaxation of the unit cell in our DFT code, with starts or steps proposed by the learned potential PET-MAD, and its Berry phases, 2 runs (4 atoms): 26 to 28 s each on 8 vCPUs (AMD EPYC).", "r²SCAN+rVV10 relaxations and elastic bands of a clean wall in our DFT code, with starts or steps proposed by the learned potential PET-MAD (60 atoms): 358 s on 8 vCPUs (AMD EPYC).", "r²SCAN+rVV10 single points in our DFT code, with a search for lower electronic states (60 atoms): 40 s on 8 vCPUs (AMD EPYC).", "LDA relaxation of the unit cell in our DFT code, with starts or steps proposed by the learned potential PET-MAD, and its Berry phases, 2 runs (4 atoms): 17 to 21 s each on 8 vCPUs (AMD EPYC).", "LDA single points in our DFT code, with a search for lower electronic states (60 atoms): 22 s on 8 vCPUs (AMD EPYC).", "HSE06 relaxation of the unit cell in our DFT code, with starts or steps proposed by the learned potential PET-MAD, 2 runs (4 atoms): 19 to 30 s each on 8 vCPUs (AMD EPYC).", "HSE06 single points in our DFT code, with a search for lower electronic states (60 atoms): 23 s on one H200.", "r²SCAN relaxation of the unit cell in our DFT code, with starts or steps proposed by the learned potential PET-MAD, and its Berry phases, 2 runs (4 atoms): 22 to 35 s each on 8 vCPUs (AMD EPYC).", "r²SCAN relaxations and elastic bands of a clean wall in our DFT code, with starts or steps proposed by the learned potential PET-MAD (60 atoms): 341 s on 8 vCPUs (AMD EPYC).", "r²SCAN single points in our DFT code, with a search for lower electronic states (60 atoms): 35 s on 8 vCPUs (AMD EPYC).", "PBEsol relaxation of the unit cell in our DFT code, with starts or steps proposed by the learned potential PET-MAD, and its Berry phases, 2 runs (4 atoms): 20 to 31 s each on 8 vCPUs (AMD EPYC).", "PBEsol relaxations and elastic bands of a clean wall in our DFT code, with starts or steps proposed by the learned potential PET-MAD (60 atoms): 264 s on 8 vCPUs (AMD EPYC).", "PBEsol single points in our DFT code, with a search for lower electronic states (60 atoms): 25 s on 8 vCPUs (AMD EPYC)."]}